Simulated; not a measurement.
{"formula": "YAgNiF6", "space_group": "P-31c", "property": "lattice thermal conductivity", "of": {"temperature_K": 300}, "method": {"name": "harmonic phonons by finite displacements in r²SCAN+U", "program": "Our DFT code for the forces and phonopy 4.13 for the interpolation, with our own scripts for the force constants and sums", "known_error": "In our tests of r²SCAN, 11 of 136 crystals with a measured structure had an imaginary mode, and in 7 crystals whose lowest mode was at 20i to 73i cm⁻¹, VASP's lay within 9 cm⁻¹ of it."}, "notes": ["The remaining notes are on the crystal's structure and ground state.", "In our tests on five chlorides and bromides, the gap in r²SCAN with a U was up to 1.5 eV too narrow. We have tested no fluoride, whose gap may be several eV too narrow.", "r²SCAN+U can choose the wrong magnetic order, or give one to a crystal that really has none."], "caution": "Some of these results are doubtful; see the notes after them.", "values": {"conductivity_W_per_m_K": null}, "structure": {"cell": {"a": 5.65, "c": 9.683}, "sites": [["Ag", "2b", 0, 0, 0], ["Y", "2c", "1/3", "2/3", 0.25], ["Ni", "2d", "2/3", "1/3", 0.25], ["F", "12i", 0.0227, 0.3776, 0.6379]], "relaxed_in": "r²SCAN+U (U = 2.4 eV on Ni)", "starting_structure": "a calculated one from the Alexandria database"}, "ground_state": {"method": "r²SCAN+U", "program": "our DFT code", "energy_above_hull_meV_per_atom": 120, "magnetic_order": "antiferromagnetic", "kind_of_order_is_decided_in_this_method": false}, "notes_on_the_results": {"notes": ["No conductivity was calculated, since the Boltzmann equation needs every phonon to be real.", "There are imaginary modes at 1 of the 4 wavevectors that were calculated. The lowest calculated mode is 10i cm⁻¹ at M. It has 40% of its kinetic energy on Y, 40% on Ag and 18% on F. Y moves furthest. So the crystal would probably distort at 0 K, unless zero-point motion prevents it. Heat can make such a structure stable, which harmonic phonons can't show.", "The remaining notes are on the crystal's structure and ground state.", "The magnetic order is undecided, since the lowest states are too close to rank with confidence.", "The gap depends on the order: in r²SCAN+U and on the same k-points, another state, with a net moment of 2.0 μB per formula unit, has a gap that is 0.06 eV narrower."]}, "run_times": {"this_property": ["Our DFT code, r²SCAN+U single point (18 atoms, 96 k-points, spin-polarised): 50 s on 4 vCPUs (AMD EPYC).", "Our DFT code, r²SCAN+U single point, 47 runs (spin-polarised): from 24 s (18 atoms, 96 k-points) to 3.5 min (36 atoms, 48 k-points) on 16 vCPUs, summing to 64 min.", "Our DFT code, PBEsol+U single point, 2 runs (18 atoms, spin-polarised): 16 s (48 k-points) and 36 s (196 k-points) on 4 vCPUs (AMD EPYC).", "Our DFT code, PBEsol+U relaxation (18 atoms, 48 k-points, spin-polarised, 6 steps): 18 s on 16 vCPUs (AMD EPYC).", "Our DFT code, PBEsol+U single point with band energies, 3 runs (18 atoms, 196 k-points, spin-polarised): from 14 s (bands at 33 k-points) to 22 s (bands at 52 k-points) on 16 vCPUs, summing to 50 s.", "Our DFT code, PBEsol+U DFPT permittivity and Born charges with their ground state (18 atoms, 75 k-points, further k-points of its own for the field's response, spin-polarised): 39 s on 16 vCPUs (AMD EPYC).", "phonopy, phonon spectrum and thermal properties from given force constants (18 atoms): 11 s on 4 vCPUs (Intel Xeon).", "phonopy, phonon density of states from given force constants (18 atoms): 5 s on 4 vCPUs (Intel Xeon).", "Together these used 18 vCPU-hours."]}}